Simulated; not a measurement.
{"formula": "CrF3", "space_group": "Pnma", "property": "refractive index and optical absorption", "method": {"name": "r²SCAN+U by independent particles, moved to HSE06's gap, without excitons, local fields, phonons or spin–orbit coupling", "program": "dft", "known_error": "We have no test on magnets, and in our tests on 54 other crystals with direct gaps over 1.2 eV, it missed the refractive index measured below the gap by 3% on average."}, "notes": ["In a magnet one shift for all transitions is crude, and those within an ion's own shell, which colour many such crystals, are missing.", "The onsets share the error of HSE06's gap. In our tests on 44 magnetic insulators of 3d metals, HSE06 missed the measured gap, mostly an edge of absorption, by 0.7 eV on average, and was usually too wide.", "The remaining notes are on the crystal's structure and ground state.", "In our tests on five chlorides and bromides, the gap in r²SCAN with a U was up to 1.5 eV too narrow. We have tested no fluoride, whose gap may be several eV too narrow.", "r²SCAN+U can choose the wrong magnetic order, or give one to a crystal that really has none."], "structure": {"cell": {"a": 5.26, "b": 7.278, "c": 4.994}, "sites": [["Cr", "4a", 0, 0, 0], ["F", "4c", 0.0267, 0.25, 0.1164], ["F", "8d", 0.1935, 0.0574, 0.6871]], "relaxed_in": "r²SCAN+U (U = 1 eV on Cr)", "starting_structure": "a calculated one from the Alexandria database"}, "values": {"refractive_index_at_long_wavelengths": 1.58, "electronic_permittivity": 2.5, "refractive_index_at_589_nm": 1.6, "refractive_index_at_589_nm_by_polarisation": {"along a": 1.6, "along b": 1.6, "along c": 1.59}, "birefringence_at_long_wavelengths": 0.007, "birefringence_at_589_nm": 0.008, "abbe_number": 52, "onset_of_direct_absorption_at_1_per_μm_eV": 5.42, "onset_above_band_gap_eV": 0.21, "onset_of_direct_absorption_at_10_per_μm_eV": 6.84, "direct_absorption_at_589_nm_per_μm": 0, "efficiency_of_an_ideal_solar_cell_0.5_μm_thick_by_direct_absorption_percent": 0.0}, "measured": ["Measured on CrF3 (R-3c): refractive index 1.582 (at 589 nm, greatest principal value).", "Measured on CrF3 (R-3c): refractive index 1.568 (at 589 nm, in the basal plane).", "Measured on CrF3 (R-3c): refractive index 1.582 (at 589 nm, along c)."], "ground_state": {"method": "r²SCAN+U", "program": "dft", "energy_above_hull_meV_per_atom": 5, "magnetic_order": "antiferromagnetic"}, "notes_on_the_results": {"notes": ["Every transition is moved up by 1.76 eV, which makes the least direct gap 5.21 eV, as in HSE06. That is also its band gap.", "The transition across r²SCAN+U's least direct gap, at Γ, is forbidden or nearly so: its Kane energy 2|p|²/m is under 0.01 eV. The first transition at that point whose mean Kane energy is 1 eV or more lies 2.41 eV higher.", "The polarisations' onsets lie close together: their spread, from where one reaches 1 per μm to where all do, is 0.05 eV.", "Up to 12 eV, the mean ε₂, smoothed by 0.1 eV, has 5 peaks, of which the lowest in energy and the most prominent are 0.28 at 5.9 eV, 2.0 at 7.0 eV, 1.8 at 8.4 eV and 5.5 at 10.0 eV.", "The remaining notes are on the crystal's structure and ground state.", "The crystal lies 5 meV per atom above another structure of this formula, a measured one (COD 2102652) in space group R-3c."]}, "run_times": {"this_property": ["HSE06 single point with band energies (16 atoms, 36 k-points, bands at 10 k-points, spin-polarised): 25 s on 16 vCPUs (AMD EPYC).", "r²SCAN+U single point with independent-particle optics (16 atoms, 200 k-points, 100-point k-mesh for the optics, 134 bands, k·p interpolation between the k-points, spin-polarised): 38 s on 16 vCPUs (AMD EPYC).", "r²SCAN+U single point with independent-particle optics (16 atoms, 200 k-points, 1 k-point for the optics, 45 empty bands, spin-polarised): 25 s on 16 vCPUs (AMD EPYC).", "Together these used 23 vCPU-minutes."]}}